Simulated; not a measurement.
{"formula": "BaCoP2O7", "space_group": "P2_1/c", "property": "orbital make-up of the electronic states", "method": {"name": "r²SCAN+U (U = 2.3 eV on Co), with Löwdin's projections of the states", "program": "our DFT code", "known_error": "In our tests on eleven compounds of Cr to Ni, VASP's U, which acts on other orbitals than our DFT code's, gave the d states 1 to 9 points more of the valence edge, in one made the lowest empty state another band's, and moved the d states' centre up by up to 0.4 eV and the anion's p down by up to 0.6 in the five where those were compared, while another choice of orbitals often changes a share by 10 to 60% of itself."}, "notes": ["Our DFT code projects the states on free atoms' orbitals, made orthogonal by Löwdin's method, and our own script averages over energy, so counts and shares are approximate.", "A shell's centre is the mean energy of the middle 80% of its filled states, over all its element's atoms, and its marks are the means around their 10% and 90% points. Its count includes its share of the bonds, so a formally empty shell has one too.", "What a shell has below the lowest energy that is counted, as in the 2s bands of N, O and F, is left out, so its count can be short.", "Energies are from the valence-band top, and states are counted down to −12 eV, or −17 for Ba 5p. A shell may have gaps between its marks, so its centre is a mean and needn't be a level. Weight in a distant band can pull a mark far out, and the centre too.", "The U lowers the filled states of the shell that it acts on and raises the empty ones, so these figures depend on its size.", "The shares of the highest filled and the lowest empty state are means over any states that are degenerate with them. Those within 0.3 eV can differ, since a flatter band nearby can outweigh that state.", "The rest of the states lies in shells that aren't named, such as most elements' outer s, or in no orbital, as between the atoms. Most metals' empty p shells aren't projected on, so their neighbours' counts and shares take in part of that weight.", "The empty d shell of Ba is projected on for the shares, and not for the counts.", "The d shell of Ba is wide enough to take in part of the neighbours' states, so its weight in the filled states can be too high.", "These states are calculated without spin–orbit coupling, which would split Ba 5p.", "The remaining notes are on the crystal's structure and ground state.", "In our tests on oxides, the gap in r²SCAN with a U missed measured ones by 0.5 eV on average, and was about as often too wide as too narrow.", "r²SCAN+U can choose the wrong magnetic order, or give one to a crystal that really has none."], "caution": "The crystal's structure or ground state is in some doubt; see the notes after the results.", "structure": {"cell": {"a": 5.516, "b": 8.435, "c": 13.921, "beta": 112.55}, "sites": [["Ba", "4e", 0.062, 0.1407, 0.2832], ["Co", "4e", 0.4235, 0.1564, 0.6095], ["P", "4e", 0.2015, 0.6902, 0.0162], ["P", "4e", 0.4164, 0.5475, 0.6602], ["O", "4e", 0.073, 0.1649, 0.4849], ["O", "4e", 0.2197, 0.6728, 0.9102], ["O", "4e", 0.2753, 0.6267, 0.5471], ["O", "4e", 0.293, 0.0779, 0.8048], ["O", "4e", 0.3026, 0.6254, 0.7333], ["O", "4e", 0.3413, 0.1265, 0.1473], ["O", "4e", 0.4052, 0.5896, 0.1005]], "relaxed_in": "r²SCAN+U (U = 2.3 eV on Co)", "starting_structure": "a guess, made by putting other elements into a known structure and scaling its cell"}, "values": {"filled_shells": {"Ba 5p": {"electrons_per_atom": 5.9, "centre_eV": -10.37, "lower_mark_eV": -10.7, "upper_mark_eV": -8.5}, "Co 3d": {"electrons_per_atom": 7.2, "centre_eV": -2.45, "lower_mark_eV": -5.1, "upper_mark_eV": -0.3}, "P 3p": {"electrons_per_atom": 1.1, "centre_eV": -5.67, "lower_mark_eV": -9.2, "upper_mark_eV": -2.8}, "O 2p": {"electrons_per_atom": 5.1, "centre_eV": -3.29, "lower_mark_eV": -7.1, "upper_mark_eV": -1.0}}, "shares_within_0.3_eV_of_the_valence_band_top_percent": {"Co 3d": 66, "O 2p": 32, "the rest": 1}, "shares_within_0.3_eV_of_the_conduction_band_bottom_percent": {"Co 3d": 95, "O 2p": 3, "the rest": 2}, "shares_of_the_highest_filled_state_percent": {"Co 3d": 61, "O 2p": 37, "the rest": 2}, "shares_of_the_lowest_empty_state_percent": {"Co 3d": 94, "O 2p": 2, "P 3p": 1, "the rest": 2}}, "ground_state": {"method": "r²SCAN+U", "program": "our DFT code", "energy_above_hull_meV_per_atom": 7, "magnetic_order": "antiferromagnetic", "kind_of_order_is_decided_in_this_method": false}, "notes_on_the_results": {"notes": ["The highest energy at which Ba 5p holds most of the states is −10.26 eV, and the next band begins 0.15 eV above that.", "The remaining notes are on the crystal's structure and ground state.", "The crystal lies 7 meV per atom above another structure of this formula, a measured one (COD 1001375) in space group P-1.", "The magnetic order is undecided, since the lowest states are too close to rank with confidence.", "The electrons with a U may settle in several states, and this is the lowest that a search found in this cell."]}, "run_times": {"this_property": ["Our DFT code, r²SCAN+U single point with density of states, 2 runs (44 atoms, 45 k-points, 350-point k-mesh for the density of states, spin-polarised): 18 to 26 min each on 16 vCPUs (Intel Xeon).", "Of these, the runs added for the analysis of the shells (methods run: r²SCAN+U) used 4.9 vCPU-hours.", "Of these, the runs added for the analysis of the band edges (methods run: r²SCAN+U) used 6.8 vCPU-hours.", "A calculation may also rest on runs that weren't added for it."]}}